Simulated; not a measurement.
{"formula": "Ti2C", "space_group": "Fd-3m", "property": "dilute substitutional solute", "of": {"solute": "O", "on_the_site_of": "C"}, "method": {"name": "r²SCAN supercell, relaxed in a fixed cell and corrected for its strain", "program": "dft", "known_error": "In pure non-magnetic metals, plain r²SCAN missed 22 measured heats of solution by 0.13 eV on average and up to 0.5, 32 changes of volume by 0.6 Å³ and up to 3.8, with transition metals' the worst, and 18 bindings with a vacancy by 0.07 eV and up to 0.2, and all three heats at saturation were 0.3 to 0.7 eV too high; no compound was checked."}, "notes": ["One atom of O took the place of one of C in a supercell of 72 atoms that repeats every 10.6 Å, and the atoms were relaxed in the fixed cell."], "structure": {"origin_choice": 2, "cell": {"a": 8.621}, "sites": [["Ti", "32e", 0.2437, 0.2437, 0.2437], ["C", "16c", 0, 0, 0]], "relaxed_in": "r²SCAN", "starting_structure": "a calculated one from the Materials Project"}, "values": {"replaces": "C", "heat_of_solution_from_its_element_eV": -5.82, "chemical_potential_of_the_replaced_atom_for_that_heat_from_its_element_eV": -2.26, "heat_of_solution_at_saturation_eV": 0.38, "change_of_volume_Å3_per_solute_atom": -2.5, "strongest_binding_with_a_neighbouring_vacancy_that_is_not_rare_at_that_chemical_potential_eV": 0.03, "that_vacancy_is_of": "C"}, "ground_state": {"method": "r²SCAN", "program": "dft", "energy_above_hull_meV_per_atom": 5, "magnetic_order": "none"}, "notes_on_the_results": {"notes": ["Its heat of solution on C is −5.82 eV, counted from O₂ molecules, so dissolving it gives off heat. That is for the growth of the host that favours the solute most, with a chemical potential, counted from the element at 0 K, of −2.26 eV for C, in equilibrium with elemental Ti and solid Ti₃C₂ from Alexandria. At saturation the heat on C is 0.38 eV, with chemical potentials, counted from the elements at 0 K, of −6.21 eV for O and −2.26 eV for C, in equilibrium with elemental Ti, solid Ti₃C₂ from Alexandria and solid Ti₆O from the Materials Project. That heat depends on how stable solid Ti₃C₂ really is, for which only a predicted structure was used. The higher the heat at saturation, the less dissolves there. The other elements' sites weren't calculated, and may be cheaper.", "Relaxing moves the nearest atoms: 6 Ti by under 0.01 Å. The O stays on the site, and as nearest neighbours has 6 Ti at 2.11 Å. By the cell's stress and the host's bulk modulus, each atom of O would shrink the crystal by 2.5 Å³, or 18% of a mean atom's volume. This state has no moments, and no run started with one on the solute.", "Its binding energy with a vacancy of C at 3.05 Å is 0.03 eV, which is too little to tell from none. There the O, which is on C, moves 0.02 Å away from the empty site. With other neighbours it is 1.15 eV for Ti at 2.10 Å. Each is counted from the solute and the vacancy in cells of their own, with every cell corrected for its strain. A lone vacancy takes 1.00 eV on C and 5.01 eV on Ti, in the growth for which the heat of solution is given. A kind that takes over 0.3 eV more than the cheapest is rare, and its binding doesn't count.", "No site between the atoms was calculated. Each cell was relaxed again after the O, or a lone vacancy's neighbour, had been pushed 0.3 Å off its place, so that no symmetry could hold it. That gained no more than 0.02 eV. A lower form may still have been missed. Zero-point motion and the entropy of vibrations are left out."]}, "run_times": {"this_property": ["Choice of a supercell: 3 s on 16 vCPUs (AMD EPYC).", "r²SCAN single point, 3 runs (12 atoms, 1,080 k-points): 50 to 64 s each on 4 vCPUs (AMD EPYC), summing to 2.7 min.", "r²SCAN single point, 10 runs: from 92 s (72 atoms, 3×3×3 k-mesh, spin-polarised) to 6.7 min (71 atoms, 3×3×3 k-mesh, spin-polarised) on 16 vCPUs (AMD EPYC), summing to 39 min.", "r²SCAN relaxation in a fixed cell, 15 runs (3×3×3 k-mesh): from 44 s (72 atoms, 4 steps) to 2.4 min (71 atoms, 5 steps) on 16 vCPUs (AMD EPYC), summing to 21 min.", "Together these used 16 vCPU-hours.", "Its runs, timed or not, include those on the perfect crystal, but not any shared ones behind its elements' energies and its competing phases."]}}